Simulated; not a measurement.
{"material": "amorphous Sn₀.₆Sc₀.₄O₁.₈ on SiGe₃", "family": "amorphous insulators on silicon, germanium and other cubic channels", "design": {"channel": "SiGe3", "host": "Sn", "guest": "Sc", "share": 0.4, "nitrogen": 0}, "what": "band alignment of amorphous Sn₀.₆Sc₀.₄O₁.₈ and SiGe₃(001), as the mean of 10 stacks", "method": "A stack is periodic, with two abrupt interfaces on SiGe₃(001), and has no native oxide, interlayer, hydrogen or fixed charge. The insulator has just enough extra anions to take the electrons of the faces' cut bonds. The channel is an unstrained, ordered cell of eight atoms, and not a random alloy. The insulator was melted and quenched between the faces by the learned potential PET-MAD, with every mass set to 25 u, under restraints that keep the channel whole, its back bonds free of anions, the anions apart and the film unpolarised. Then r²SCAN relaxed it for up to about eight steps at one k-point, with the channel's inner planes held, and lined up the two sides by the potentials at their atoms. The insulator's edges are medians over 6 cells of the glass alone, which PET-MAD quenched and r²SCAN relaxed. They are from PBE0 with 1/ε∞ of exact exchange, in one snapshot of PET-MAD's zero-point and 300 K vibrations. The channel's edges are HSE06's at r²SCAN's lattice, with the valence edge raised as spin–orbit coupling raises r²SCAN's. The code is our DFT code, but for the channel's lattice and spin–orbit shift and the glass's ε∞, which are VASP's. The optical permittivity is from r²SCAN in VASP.", "check_against_measurements": {"summary": "This method failed its check, against internal photoemission from one group on 12 channels and photoemission from seven groups on silicon. Between channels, a change in the insulator's conduction edge over the channel's valence edge was 0.68 eV off (root mean square), where 0.5 was allowed and predicting no change gives 0.70. A change of insulator was 0.69 eV off for electrons, against 0.64, and 0.87 for holes, against 0.92. Without silica, both were about twice as far off as predicting no change. Against internal photoemission, the conduction edges of insulators other than silica lay 0.5 eV too low on silicon, on average, and 0.5 eV too high on germanium. Barriers for holes were 0.7 eV too high on average, and Al₂O₃'s and HfO₂'s on silicon 0.9 to 2.3 eV too high. Nine of the alloy channels weren't compared, SiGe among them. The channel's gap, which the barrier for electrons subtracts, is unchecked, as are the density, the permittivity and the bonds.", "properties": {}}, "caveats": ["The potential feels no long-range field, and it sets where the ions near the interface end up, and so the interface's dipole. Melting eight pairs again in r²SCAN moved their mean barriers by up to 0.7 eV, and the standard errors leave that out.", "A stack has a gap if r²SCAN gives it over 0.3 eV at its one k-point. The others are averaged in, and the mean is unsound if they are the majority.", "By our own rule, a cell is partly crystallised if its cations' strongest Bragg peak is over half a perfect crystal's. Glassy ones have 0.15 to 0.4 of it, and some lie between.", "The hybrid's gaps of these glasses can miss those of real films by about 2 eV either way. Silica's is 9.9 eV against a measured 8.9 (Afanas'ev and Stesmans, 2000)."], "percent_of_stacks_with_a_gap": 10.0, "channel_gap_ev": 0.817, "values": {"electron_barrier_ev": null, "hole_barrier_ev": null, "insulator_gap_ev": 3.973, "density_g_cm3": 5.154, "optical_permittivity": 3.927}, "standard_errors_of_sampling": {"electron_barrier_ev": 0.142, "hole_barrier_ev": 0.12, "insulator_gap_ev": 0.136, "density_g_cm3": 0.092, "optical_permittivity": 0.07}, "standard_deviation_between_stacks_ev": 0.336, "with_the_glass_edges_from": {"r2scan": {"electron_barrier_ev": null, "hole_barrier_ev": null}, "hse06": {"electron_barrier_ev": null, "hole_barrier_ev": null}, "dielectric_dependent_pbe0_at_rest": {"electron_barrier_ev": null, "hole_barrier_ev": null}}, "partly_crystallised_but_counted_with_the_rest": {"stacks": "0 of 10", "cells_of_the_glass": "0 of 6"}, "definitions": "The barrier for holes is the channel's valence edge less the insulator's, and that for electrons is the insulator's conduction edge less the channel's. By our own rule, the glass's valence edge passes over one filled level for every 20 anions, which in oxides usually puts it 0.2 to 0.7 eV under the highest, and with nitrogen can put it further. Its conduction edge passes over up to as many empty levels that are spread over fewer than ten atoms.", "notes_on_the_results": {"why_null": "Most of this design's stacks have no gap, so charge can cross their interfaces and pin the line-up. The mean barriers are left null, as are those of each stack with no gap."}, "run_times": ["r²SCAN and HSE06 on the channel's crystal in our DFT code (8 atoms): 227 s on 16 vCPUs (AMD EPYC).", "melt, quench and vibrations of the glass with PET-MAD, 6 runs (112 atoms): 2,767 to 2,899 s each on 4 vCPUs (AMD EPYC).", "r²SCAN relaxation of the glass in our DFT code, 6 runs (112 atoms): 122 to 1,559 s each on 16 vCPUs (AMD EPYC, Intel Xeon).", "levels of the glass in our DFT code, once with HSE06 and twice with dielectric-dependent PBE0, 6 runs (112 atoms): 342 to 696 s each on 16 vCPUs (AMD EPYC, Intel Xeon).", "melt and quench of the insulator on the channel with PET-MAD, 10 runs (230 atoms): 563 to 1,586 s each on 16 vCPUs (AMD EPYC, Intel Xeon).", "r²SCAN relaxation of the stack in our DFT code, 10 runs (230 atoms): 217 to 622 s each on 16 vCPUs (AMD EPYC)."]}